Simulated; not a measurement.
{"formula": "MgCd7O8", "space_group": "P3m1", "property": "point defect", "of": {"defect": "Al on Mg's site"}, "method": {"name": "HSE06 supercell at one k-point, with the atoms held where r²SCAN left them after a search in PBEsol, and corrected for its size", "program": "VASP 6.6.1, with our DFT code for the band gap and the permittivities, and pydefect 0.10.1 for the correction"}, "notes": ["Only the nearest neighbours are listed, so longer bonds may be left out.", "A shallow level's depth isn't the hybrid's own, since the model takes its mass and permittivity from the study in r²SCAN.", "The remaining notes are on the crystal's structure and ground state.", "The gap of an oxide of Zn, Cd, In or tetravalent Sn in r²SCAN is often half the real one."], "caution": "Some of these results are doubtful; see the notes after them.", "values": {"host_band_gap_eV": 1.46, "stable_charges": [1, 0], "transition_levels": [{"charges": "+1/0", "above_valence_band_eV": 1.44, "below_conduction_band_eV": 0.02, "kind": "shallow donor"}]}, "structure": {"cell": {"a": 7.184, "c": 5.597}, "sites": [["Mg", "1a", 0, 0, 0], ["Cd", "1b", "1/3", "2/3", 0.4919], ["Cd", "3d", 0.5026, 0.4974, 0.9916], ["Cd", "3d", 0.8376, 0.1624, 0.498], ["O", "1a", 0, 0, 0.3512], ["O", "1b", "1/3", "2/3", 0.8873], ["O", "3d", 0.5019, 0.4981, 0.3877], ["O", "3d", 0.8464, 0.1536, 0.8947]], "relaxed_in": "r²SCAN", "starting_structure": "a calculated one, made by putting other elements into a structure from the Materials Project or the Crystallography Open Database and relaxing it with the learned potential PET-OMat"}, "ground_state": {"method": "r²SCAN", "program": "our DFT code", "energy_above_hull_meV_per_atom": 89, "magnetic_order": "none"}, "notes_on_the_results": {"notes": ["Charges from +1 to −1 were calculated, in a supercell of 96 atoms whose images lie 11.2 Å apart. There, at one mean-value k-point, away from Γ, VASP relaxed ten defect structures with PBEsol, and then, with r²SCAN, the best at each charge that the defect held. A relaxation stops, often at its first step in the second functional, once it is predicted to gain under 4 meV more in the first or 8 meV in the second, and that gain is counted. One that runs out of steps may have up to 50 meV left. The size correction (after Kumagai and Oba) uses a static permittivity of 9.7 to 11.0 by axis, from our DFT code's perturbation theory with r²SCAN. That functional gives this crystal a direct gap of only 0.51 eV, so the permittivity is a rough one, from a coarse k-mesh that avoids the points of high symmetry.", "VASP then ran HSE06 on two of the defect's structures and on the perfect cell, with the atoms held. Those are the states that were stable in r²SCAN or might become so, and the hybrid hasn't tested any other charge. The valence-band top is the perfect cell's highest level, moved by r²SCAN's step from its k-point to the true top, and the gap of 1.5 eV is HSE06's by our DFT code.", "As the Fermi level rises through the gap, the defect's charge goes from +1 to 0. (+1/0) is shallow: no deeper state of its electron was found, and a hydrogen-like model with a calculated band mass of 0.15 free-electron masses binds it by roughly 0.02 eV. No negative state was found to be stable in the gap.", "Counting from the valence-band top, the study from r²SCAN's energies, in the same gap, has (+1/0) shallow, about 0.02 eV from the conduction-band bottom by a hydrogen-like model.", "At a charge of +1, it has 4 O at 1.80 Å, where Mg had 4 O at 1.97 to 2.00 Å.", "In HSE06 some of the charge is in a band at a charge of 0, so that state is left out.", "At a charge of −1 the extra electrons spread widely from each of the search's usual starting structures that settled in PBEsol, whose conduction band lies too low. So four distorted starting structures were relaxed again at a k-point where that band lies 0.93 eV higher. None gave a settled structure with those electrons localised in the gap. A DX centre isn't ruled out.", "These further numbers aren't settled. A state at a charge of 0 isn't counted, since some of the charge is in a band. If it is counted, then by HSE06's own states, at +1 and 0, (+1/0) lies 0.38 eV inside the conduction band. The energy of so spread an electron depends on the cell. At its one k-point, the perfect crystal's lowest empty level lies 0.68 eV above the conduction-band bottom, and the electron gains up to 0.09 eV by exchange with itself."], "on_the_method": {"known_error": "Twenty donors' levels were 0.13 eV from measured ones on average, but the eight deeper than 0.1 eV were 0.3 off and the worst 1.2."}}, "run_times": {"this_property": ["Our DFT code, r²SCAN single point (16 atoms, 48 k-points): 10 s on 4 vCPUs (Intel Xeon).", "Our DFT code, HSE06 single point (16 atoms, 80 k-points): 66 s on 16 vCPUs (AMD EPYC).", "Our DFT code, r²SCAN single point with band energies (16 atoms, 96 k-points, bands at 4 k-points): 20 s on 4 vCPUs (AMD EPYC).", "Our DFT code, r²SCAN DFPT permittivity and Born charges with their ground state (16 atoms, 36 k-points): 3.5 min on 16 vCPUs (AMD EPYC).", "Our DFT code, r²SCAN DFPT Γ-point phonons with their ground state (16 atoms, 36 k-points): 27 min on 16 vCPUs (AMD EPYC).", "pydefect, finite-size charge corrections, 10 runs: 2 to 3 s each on 4 vCPUs, summing to 28 s.", "Its runs, timed or not, include those on the perfect crystal, and the semilocal search for the defect's structures."]}}